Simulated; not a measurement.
{"formula": "NaInS2", "space_group": "R-3m", "property": "surface energy and band edges", "of": {"face": "(0 1 -1 2)", "termination": "S, with NaIn at 1.51 Å beneath it as cut"}, "method": {"name": "r²SCAN on a slab, with HSE06 for the band edges that are marked so", "program": "dft", "known_error": "In our tests on ten faces, ionisation energies were on average 0.4 eV off in HSE06 and 0.8 in r²SCAN, and up to 1.1 and 1.7 too low (MgO), and seven faces' affinities 0.3 and 0.4 eV off on average, and up to 0.9 and 1.2; the surface energy is untested."}, "notes": ["The band edges are the crystal's own, and leave out the face's states in the gap.", "The cut parts a slightly buckled plane of atoms, and a face that ends in the whole plane can have very different values.", "The cut breaks 15.0 Na–S (2.88 Å) and 7.5 In–S (2.65 Å) bonds per nm², for the two new faces together.", "The slab is bare and stoichiometric. A learned potential (PET-OMat) chose its cut and starting positions, from which r²SCAN relaxed it, with its middle held. A reconstruction may have been missed.", "The remaining notes are on the crystal's structure and ground state.", "The gap in r²SCAN is typically 20 to 30% too narrow, by our tests."], "caution": "The crystal's structure or ground state is in some doubt; see the notes after the results.", "values": {"surface_energy_J_per_m2": 0.67, "ionisation_energy_eV": 6.88, "electron_affinity_eV": 4.57, "ionisation_energy_hse06_eV": 7.21, "electron_affinity_hse06_eV": 4.41, "gap_at_face_eV": 1.88, "filled_surface_states_above_valence_top_eV": 0.43, "tensile_surface_stress_averaged_over_directions_N_per_m": 0.5, "outer_atoms_move_out_from_slab_middle_A": {"S": -0.01}}, "structure": {"cell": {"a": 3.822, "c": 19.915}, "sites": [["Na", "3a", 0, 0, 0], ["In", "3b", 0, 0, 0.5], ["S", "6c", 0, 0, 0.24]], "relaxed_in": "r²SCAN", "starting_structure": "a measured one from the Crystallography Open Database", "slab": {"atoms": 28, "thickness_A": 22.0, "surface_cell": {"a": 3.82, "b": 7.0, "gamma": 90.0}}}, "ground_state": {"method": "r²SCAN", "program": "dft", "energy_above_hull_meV_per_atom": 0, "magnetic_order": "none"}, "notes_on_the_results": {"notes": ["The remaining notes are on the crystal's structure and ground state.", "Learned potentials relaxed some other structures of this formula and put them higher, and DFT didn't calculate them, so one may still be lower."]}, "run_times": {"this_property": ["The learned potential PET-OMat, first guess at the structure, which DFT may not use (4 atoms): 7 s on 4 vCPUs (AMD EPYC).", "The learned potential PET-OMat, screening and relaxations of candidate slabs, 3 runs (at most 128 atoms): from 28 s (1 face) to 2.0 min (13 faces) on 16 vCPUs (AMD EPYC), summing to 3.1 min.", "r²SCAN relaxation in a fixed cell, 6 runs (cell with vacuum): from 10 s (24 atoms, 15 k-points, 4 steps) to 32 s (56 atoms, 9 k-points, 4 steps) on 16 vCPUs (AMD EPYC), summing to 1.9 min.", "r²SCAN single point, 7 runs: from 7 s (4 atoms, 162 k-points) to 26 s (24 atoms, 18 k-points, cell with vacuum) on 4 vCPUs (AMD EPYC), summing to 1.7 min.", "r²SCAN single point, 5 runs (cell with vacuum): from 11 s (32 atoms, 18 k-points) to 17 s (56 atoms, 9 k-points) on 16 vCPUs (AMD EPYC), summing to 65 s.", "r²SCAN single point with band energies, 3 runs (cell with vacuum): from 21 s (28 atoms, 18 k-points, bands at 26 k-points) to 50 s (56 atoms, 9 k-points, bands at 20 k-points) on 16 vCPUs (AMD EPYC), summing to 95 s.", "r²SCAN single point with band energies (4 atoms, 108 k-points, bands at 1 k-point): 4 s on 4 vCPUs (AMD EPYC).", "HSE06 single point with band energies (4 atoms, 108 k-points, bands at 2 k-points): 7 s on 16 vCPUs (AMD EPYC).", "HSE06 single point, 3 runs (cell with vacuum): from 29 s (20 atoms, 8 k-points) to 46 s (40 atoms, 4 k-points) on 16 vCPUs (AMD EPYC), summing to 1.8 min.", "Together these used 2.7 vCPU-hours.", "These runs were for 3 cuts of its faces together."]}}